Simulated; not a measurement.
{"material": "amorphous In₂O₃", "defect": "Y in place of In", "method": "These results are calculated by density functional theory, in the hybrid HSE06 unless a key names another functional. The film is modelled by 6 periodic cells, with no surface, which were chosen from 8 for a low energy and a wide gap. First the learned potential PET-MAD-S 1.6 quenched them from the melt at about 60 K/ps, with springs to keep hot anions from pairing. r²SCAN then aged each by keeping whichever of over 100 local disturbances lowered it, and r²SCAN+rVV10 relaxed it to zero stress. Plain r²SCAN then relaxed its atoms once more. Each site is a random In atom of a cell. The film only relaxes about the defect, and isn't melted or annealed with it, so an impurity that was there during growth may be bonded otherwise. Our plane-wave PAW DFT code relaxed each charge at fixed volume and spin, first in r²SCAN (500 eV) from distorted starts and from the neighbouring charges' structures, and then in HSE06 (450 eV) from the best of those, at the k-point (¼, ¼, ¼), with Γ too for the band edges. Spin–orbit coupling and zero-point motion are left out. Charged cells have Kumagai and Oba's correction, and vertical levels that of Gake et al., both in our own code, with the film's dielectric constants from perturbation theory in r²SCAN, at Γ in one to three of its cells.", "known_error": "In our tests, mostly on vacancies, H and main-group guests in oxides and nitrides, a site's thermodynamic level in HSE06 moved by 0.05 eV in VASP at the same structures (root mean square), by 0.2 in a cell four times as large, and by 0.2 with 60% more starts, which moved a mean of six sites by 0.1. Most hardly moved, and a few by 1 eV or more. Those starts moved HSE06's vertical levels by 0.4 eV, and formation energies in both HSE06 and r²SCAN by 0.2, apart from two sites in Si₃N₄. Where we compared them, HSE06's gaps of such cells lay from about 1.5 eV under measured ones (SiO₂ and AlN) to about 1 over (Nb₂O₅), so whether a level near an edge is in a real film's gap isn't settled.", "check_against_measurements": "In HSE06, eleven vertical levels in amorphous oxides were 0.9 eV from measured absorption, photoemission and detrapping energies (root mean square), which misses our bar of 0.6, though an absorption also has the attraction that these leave out. The error in a change was 1.2 eV, against 2.1 for predicting none. HSE06's thermodynamic levels in two silicate glasses failed against redox potentials in melts: under 80% of pairs were in order, and changes were worse than predicting none. A melt compensates each charge and these cells don't, and the errors follow the defect's charge, by about 1 eV for each unit.", "definitions": "A level is the Fermi level at which two relaxed charges are equal in energy, whatever barrier lies between them. A vertical level keeps the atoms of its first charge, and has no attraction between electron and hole. Each method's edges are its own highest filled and lowest empty levels of the same cell with nothing added. They can be tail states, and they and the film's own traps can lie on the miscoordinated atoms that a fast quench leaves. U is the level at which a charge gains an electron less that at which it loses one. It is given only at sites where every carrier is on or beside the defect, and the spin on the Y changes in both steps with no bond between anions made or broken, so its mean needn't be the difference of the mean levels. A carrier counts as spread if under about half of it lies in a sphere of 15 atoms' volume. So small a cell can't hold a shallow, hydrogen-like state. A state with no unpaired electron is spin-restricted. Each method has its own state of each charge, which is the lowest that it found, except that one with a spread carrier has to be 0.7 eV lower to count, and one with a carrier trapped elsewhere 0.5 eV. Charges that weren't tried can be lower, as the film itself can trap further carriers. A bond is any contact within 0.45 Å of the covalent radii's sum that no third atom bridges at over 80°. Formation energies have the Fermi level at the method's own valence edge, and exchange atoms with hcp Y and tetragonal In. They leave out what the glass itself gained, where undoing the defect shows a gain. If the Y held all the change, its formal valence would be the charge plus 3. An atom's spin or share is that in its Voronoi cell.", "charges_tried": ["+1", "0", "−1"], "site": "2 of 6", "place_angstrom": [4.53, 5.98, 1.22], "bonds_of_the_In_that_was_there_in_r2scan": "O at 2.13, O at 2.15, O at 2.16, O at 2.25, O at 2.25, O at 2.26 Å", "the_host_cells_atoms_by_number_of_bonds_in_r2scan": {"In": {"5": 19, "6": 22, "7": 1}, "O": {"3": 18, "4": 45}}, "structure_before_relaxing_made_from_the_r2scan_host": {"lattice_angstrom": [[11.011, 0.068, -0.165], [0.068, 11.144, -0.133], [-0.165, -0.133, 11.095]], "positions_angstrom": {"In1": [7.03, -0.02, 6.07], "In2": [4.35, 1.04, 2.38], "In3": [1.5, 3.74, 6.11], "In4": [4.07, 0.59, 5.66], "In5": [9.76, 1.9, 5.85], "In6": [2.06, 3.99, 1.46], "In7": [8.96, 6.76, 9.19], "In8": [4.43, 3.68, 4.16], "In9": [1.28, 1.37, 3.25], "In10": [10.32, 9.56, 10.02], "In11": [4.22, 0.92, 9.65], "In12": [7.34, 2.62, 3.41], "In13": [8.69, 1.76, 9.04], "In14": [-0.02, 4.13, 9.11], "In15": [7.25, 8.34, 1.1], "In16": [4.7, 8.83, 3.57], "In17": [3.18, 4.11, 9.5], "In18": [10.09, 4.4, 3.82], "In19": [7.63, 0.73, 0.72], "In20": [4.25, 5.98, 6.35], "In21": [1.49, 9.85, 4.96], "In22": [9.9, 9.94, 6.85], "In23": [6.92, 6.03, 3.45], "In24": [5.56, 6.45, 9.33], "In25": [1.92, 6.56, 4.07], "In26": [0.68, 6.75, 7.15], "In27": [6.13, 3.58, 0.26], "In28": [6.62, 7.95, 6.31], "In29": [1.81, 6.92, 10.54], "In30": [9.26, 10.92, 3.19], "In31": [5.74, 3.12, 7.5], "In32": [9.79, 3.22, 0.81], "In33": [9.64, 7.81, 4.27], "In34": [10.13, 6.5, 1.19], "In35": [7.06, 9.64, 9.37], "In36": [8.12, 4.97, 6.66], "In37": [1.24, 9.05, 1.87], "In38": [1.43, 0.95, 7.62], "In39": [1.14, 0.89, 10.77], "In40": [3.15, 8.77, 7.74], "In41": [4.33, 9.76, 0.11], "O42": [5.11, 10.19, 2.05], "O43": [9.52, 5.24, 10.54], "O44": [8.65, 11.01, 9.92], "O45": [2.85, 0.16, 3.95], "O46": [2.54, 7.28, 6.13], "O47": [4.61, 4.86, 8.09], "O48": [2.59, 8.57, 3.64], "O49": [8.52, 7.2, 2.42], "O50": [8.08, 10.14, 1.71], "O51": [0.18, 7.49, 3.02], "O52": [2.35, 1.99, 9.32], "O53": [7.79, 3.33, 7.94], "O54": [5.53, 1.05, 7.16], "O55": [5.88, -0.08, 10.57], "O56": [8.72, 9.61, 4.87], "O57": [3.71, 6.19, 10.29], "O58": [3.35, 0.65, 0.51], "O59": [6.16, 1.99, 1.69], "O60": [5.39, 7.1, 4.83], "O61": [9.91, 8.45, 8.28], "O62": [7.83, 2.53, 10.87], "O63": [9.98, 5.62, 7.68], "O64": [8.27, 4.38, 2.69], "O65": [6.4, 5.63, 0.02], "O66": [8.12, 6.62, 5.2], "O67": [0.27, 2.66, 4.56], "O68": [1.69, 4.87, 7.91], "O69": [3.0, 2.7, 2.93], "O70": [0.55, 10.55, 0.57], "O71": [0.06, 2.7, 7.42], "O72": [5.48, 9.96, 5.2], "O73": [7.41, 9.51, 7.35], "O74": [1.59, 7.82, 8.71], "O75": [5.72, 7.46, 2.23], "O76": [2.99, 4.85, 5.04], "O77": [5.36, 1.8, 4.26], "O78": [8.74, 3.63, 5.21], "O79": [0.32, 10.54, 3.27], "O80": [2.81, 2.13, 6.41], "O81": [2.68, 5.85, 2.25], "O82": [4.92, 7.66, 7.63], "O83": [0.08, 0.13, 6.09], "O84": [0.31, 5.56, 5.18], "O85": [8.73, 0.65, 7.25], "O86": [5.87, 4.4, 5.75], "O87": [5.76, 8.32, 10.48], "O88": [10.94, 4.69, 1.92], "O89": [8.12, 1.07, 4.62], "O90": [10.43, 2.46, 10.0], "O91": [9.04, 1.66, 2.17], "O92": [0.21, 7.83, 0.25], "O93": [3.97, 3.93, 0.47], "O94": [3.68, 10.12, 9.2], "O95": [0.08, 8.41, 5.86], "O96": [0.82, 2.22, 1.38], "O97": [8.41, 8.28, 10.51], "O98": [1.36, 4.76, 10.62], "O99": [7.26, 6.47, 7.96], "O100": [0.39, 10.95, 8.88], "O101": [2.91, 8.42, 0.78], "O102": [5.14, 2.74, 9.5], "O103": [5.55, 4.65, 2.72], "O104": [2.72, 10.44, 6.56], "Y105": [4.53, 5.98, 1.22]}}, "gap_in_hse06_ev": 2.09, "gap_in_r2scan_ev": 1.08, "levels": [{"charges": "+1/0", "above_valence_edge_in_hse06_ev": 0.71, "below_conduction_edge_in_hse06_ev": 1.38, "above_valence_edge_in_r2scan_ev": 0.04, "notes_on_hse06": ["Here the spin changes on the atoms beside the Y, and hardly on the Y itself."]}, {"charges": "0/−1", "above_valence_edge_in_hse06_ev": null, "below_conduction_edge_in_hse06_ev": null, "notes_on_hse06": ["Here there is no value, as a carrier is spread over the cell at charge −1."]}], "vertical_levels": [{"from_charge": "+1", "to_charge": "0", "above_valence_edge_in_hse06_ev": 2.12, "below_conduction_edge_in_hse06_ev": -0.03, "notes_on_hse06": ["Here it lies within the conduction band."]}, {"from_charge": "0", "to_charge": "+1", "above_valence_edge_in_hse06_ev": -0.25, "below_conduction_edge_in_hse06_ev": 2.35, "notes_on_hse06": ["Here it lies within the valence band."]}], "states_in_hse06": [{"charge": "+1", "unpaired_electrons": 1, "carriers": "on or beside the defect", "lowest_of_the_charges_tried_at_fermi_levels": "below 0.71 eV", "formation_energy_in_r2scan_ev": -5.1, "correction_included_in_hse06_ev": 0.14, "bonds_of_the_added_Y": "O at 2.20, O at 2.21, O at 2.23, O at 2.25, O at 2.38, O at 2.39, O at 2.49 Å", "atoms_with_most_spin": [{"atom": "O93", "spin": 0.74, "from_the_added_atom_angstrom": 2.4, "bonds": "In at 2.25, In at 2.30, In at 2.34, Y at 2.38 Å"}, {"atom": "O57", "spin": 0.22, "from_the_added_atom_angstrom": 2.2, "bonds": "In at 2.09, In at 2.15, In at 2.19, Y at 2.23 Å"}], "other_minima": [{"uncorrected_energy_over_this_in_hse06_ev": 0.51, "unpaired_electrons": 1}], "unpaired_electrons_tried_in_either_method": [1], "starts": {"HSE06": 3, "r²SCAN": 15}, "largest_force_ev_per_angstrom": 0.038, "relaxed_positions_of_atoms_that_moved_over_0.15_angstrom": {"In17": [3.12, 4.03, 9.34], "O57": [3.68, 5.93, 10.27], "O64": [8.16, 4.39, 2.83], "O70": [0.74, 10.47, 0.57], "O75": [5.86, 7.62, 2.38], "O93": [3.96, 4.11, 0.49], "O101": [3.06, 8.24, 0.75], "O103": [5.44, 4.83, 2.75], "Y105": [4.47, 6.27, 1.31]}}, {"charge": "0", "unpaired_electrons": 0, "lowest_of_the_charges_tried_at_fermi_levels": "above 0.71 eV", "formation_energy_in_r2scan_ev": -5.06, "bonds_of_the_added_Y": "O at 2.21, O at 2.25, O at 2.25, O at 2.31, O at 2.34, O at 2.37, O at 2.56 Å", "unpaired_electrons_tried_in_either_method": [0], "starts": {"HSE06": 1, "r²SCAN": 7}, "largest_force_ev_per_angstrom": 0.01, "relaxed_positions_of_atoms_that_moved_over_0.15_angstrom": {"O57": [3.66, 6.19, 10.13], "O64": [8.19, 4.38, 2.82], "O75": [5.83, 7.56, 2.32], "O101": [3.02, 8.28, 0.78], "Y105": [4.45, 6.19, 1.2]}}, {"charge": "−1", "unpaired_electrons": 1, "carriers": "some spread over the cell", "bonds_of_the_added_Y": "O at 2.20, O at 2.25, O at 2.25, O at 2.31, O at 2.35, O at 2.37, O at 2.56 Å", "atoms_with_most_spin": [{"atom": "In33", "spin": 0.02, "from_the_added_atom_angstrom": 6.2, "bonds": "O at 2.11, O at 2.12, O at 2.14, O at 2.15, O at 2.23 Å"}], "unpaired_electrons_tried_in_either_method": [1], "starts": {"HSE06": 2, "r²SCAN": 8}, "largest_force_ev_per_angstrom": 0.033, "relaxed_positions_of_atoms_that_moved_over_0.15_angstrom": {"O57": [3.66, 6.19, 10.13], "O75": [5.82, 7.56, 2.32], "O101": [3.01, 8.28, 0.78], "Y105": [4.44, 6.2, 1.19]}}]}